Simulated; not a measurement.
{"step": "Al(CH2CHCH2)(C2H5)2* → Al(CH2CHCH2)(C2H5)* + C2H5*", "face": "NiAl(100)", "about": "Part of a network of reactions for the thermal atomic layer deposition of NiAl on itself. The slab was cut from the crystal at rev-vdW-DF2's lattice (a = 2.881 Å), and is 8.6 Å thick, with its lowest 57% of atoms held and Al outermost. In rev-vdW-DF2 its surface energy is 26% above that of the lowest face that was tried, (110), at chemical potentials midway between those of the film's equilibria with its two neighbouring solids. In rev-vdW-DF2's tests of this slab with Cl, CO and an adatom, a finer k-mesh than the energies' moved an energy of adsorption by up to 0.02 eV (1.4%), a wider cell (where the site was the same) by 0.007 eV (0.4%), and more held layers by 0.03 eV (1.9%), where the percentages are of those energies' mean size.", "method": "Plane-wave PAW DFT in our DFT code. rev-vdW-DF2 made the structures and vibrations, from starts that learned potentials proposed, and r²SCAN+rVV10, optB88-vdW and RPBE are single points on those structures. optB88-vdW is close kin to rev-vdW-DF2, so their agreement shows little, and RPBE has no dispersion, so it binds large fragments too weakly. A star marks what is adsorbed. Each fragment is alone in its cell on a clean face, where a film that grows is crowded and rough. Energies are electronic, with no zero-point energy unless they say so. The slab is Al48Ni36, with its lowest 48 atoms held, in a cell of 1.00 nm² by 27.5 Å, with a dipole correction. Its k-mesh is 2×2 shifted for structures and 3×3 shifted for energies, which are extrapolated from a Gaussian smearing of 0.2 eV. Each energy had a search for lower electronic states. rev-vdW-DF2's also tested for a magnet, and the other methods have spin only where it found one. Wavenumbers are with the slab held still, so by the reduced mass the stretch of a bond to one of its atoms is too low, by up to about half where that atom is much the lighter. Reactants and products are each at their lowest found, and apart, from runs that aren't among those timed here. Free molecules and solids were relaxed in rev-vdW-DF2 too, in cells and meshes of their own, and each method has one cutoff for them and the slab. Atoms count as bonded within 1.22 times the sum of their covalent radii plus 0.1 Å, and hollows of different stacking aren't told apart.", "search": "The learned potential PET-MAD began 18 scans and 40 guesses with the bonds half made, and refined the lowest, which it also tried at 24 other places. Another learned potential climbed from 32 copies of the lowest tops. DFT tried 3 of the lowest paths, and a lower one may exist. Moves between sites and conformers are taken to be faster than the step. One calculator jumped between all these structures, which is the likely cause of any warning on its trajectory's energy.", "known_errors": ["Against 15 barriers of small molecules on Ru, Rh, Ir and NiAl, derived from measurements (three are those of functionals that match molecular beams, one of them RPBE), the mean absolute error was 0.41 eV (46% of the mean size) in rev-vdW-DF2, 0.50 (55%) in r²SCAN+rVV10, 0.35 (39%) in optB88-vdW and 0.16 (18%) in RPBE. On average rev-vdW-DF2 put the 7 from the gas 0.56 eV (77%) too low, the 5 splittings on the surface 0.29 eV (31%) too low and the 3 recombinations 0.28 eV (22%) too high. In rev-vdW-DF2, 29 differences between them of over 0.2 eV (0.87 on average) were 58% off, and 86% had the right sign. So rev-vdW-DF2 missed our pass mark (0.2 eV and 25%, with differences under 50% off and 85% right in sign). RPBE met it. Trends between faces are barely tested. No measured case had a halogen, a precursor or a large ligand, or was on Mo or a silicide.", "In all 26 whole reactions that were checked against tabulated enthalpies (of metal halides, carbonyls and RuO₄), all four methods put the way from the gaseous precursor to the film too far uphill, by a mean 1.6 to 1.9 eV a molecule (47% to 57% of the mean size). Their spread doesn't show this error, and how it's shared among the steps is unknown.", "A random 162 steps were searched again on PET-MAD alone, about three times as hard and from another seed. In rev-vdW-DF2 its top was over 0.1 eV lower (about 14% of a typical barrier) in 24, and that much higher in 11. Only 10 of the lower ones were converged saddles that lead to the products, and those were at most 0.5 eV lower.", "As a test of the program alone, VASP made r²SCAN+rVV10 single points on the same structures for 1099 steps of smaller fragments without spin. Its barriers differed from our DFT code's by a mean 0.004 eV (0.6% of their mean size), and by at most 0.03."], "outcome": "The top is a saddle that was converged on DFT's forces, with a negative curvature along its mode. DFT relaxations from its two sides gave the structures before and after it. Those could stop at 0.05 eV/Å, so either may be a shelf and no true minimum.", "top_above_the_reactants_eV": {"r²SCAN+rVV10": 0.56, "optB88-vdW": 0.55, "RPBE": 0.49}, "top_above_the_free_molecule_eV": {"r²SCAN+rVV10": -2.36, "optB88-vdW": -2.34, "RPBE": -0.73, "signs": "agree"}, "reaction_energy_eV": {"rev-vdW-DF2": -0.71, "r²SCAN+rVV10": -0.76, "optB88-vdW": -0.66, "RPBE": -1.01, "range": "0.35 eV, 45% of their mean size (0.10 eV without RPBE)", "signs": "agree"}, "rates": {"about": "By transition-state theory, at kT/h over the highest in free energy of the top and the two sides, with no tunnelling, diffusion or count of equivalent paths. Where two fragments meet, a constant is per site, and is to be multiplied by both coverages. The adsorbate's atoms vibrate harmonically on a rigid slab, with imaginary modes and those under 50 cm⁻¹ raised to that, which understates the entropy of what is loosely bound.", "°C": [200, 300, 400], "forward": {"rev-vdW-DF2_zero_point_change_to_the_top_eV": -0.05, "rev-vdW-DF2_prefactor_over_the_top_at_300_°C_per_s": "1.2e+13", "log10_rate_constant_per_s": {"rev-vdW-DF2": [7.9, 8.9, 9.5], "r²SCAN+rVV10": [7.6, 8.6, 9.3], "optB88-vdW": [7.7, 8.7, 9.4], "RPBE": [8.3, 9.2, 9.8], "range": [0.7, 0.6, 0.5], "range_without_RPBE": [0.3, 0.3, 0.2]}}, "backward": {"rev-vdW-DF2_zero_point_change_to_the_top_eV": -0.04, "rev-vdW-DF2_prefactor_over_the_top_at_300_°C_per_s": "1.1e+12", "log10_rate_constant_per_s": {"rev-vdW-DF2": [-0.7, 1.5, 3.1], "r²SCAN+rVV10": [-1.5, 0.9, 2.5], "optB88-vdW": [-0.3, 1.8, 3.4], "RPBE": [-3.5, -0.8, 1.1], "range": [3.2, 2.6, 2.3], "range_without_RPBE": [1.2, 0.9, 0.9]}}, "from_the_gas": {"about": "Of an ideal gas that is trapped at every collision, and then either leaves or takes this step, on 15 sites a nm².", "collisions_per_site_and_s_at_10_Pa": [7200.0, 6500.0, 6000.0], "log10_chance_per_collision": {"rev-vdW-DF2": [0.0, 0.0, 0.0], "r²SCAN+rVV10": [0.0, 0.0, 0.0], "optB88-vdW": [0.0, 0.0, 0.0], "RPBE": [0.0, -0.2, -0.8], "range": [0.0, 0.2, 0.8], "range_without_RPBE": [0.0, 0.0, 0.0]}}}, "in_rev-vdW-DF2": {"apart": {"Al(CH2CHCH2)(C2H5)2*": "Al to 2 Al; C to 1 Al (×3)", "Al(CH2CHCH2)(C2H5)*": "Al to 4 Al; C to 1 Al (×3)", "C2H5*": "C to 1 Al"}, "along_the_path": {"before": {"eV_against_the_top_on_the_structures_mesh": -0.51, "parting_Al1–C9_Å": 2.37, "bonded": "Al to 2 Al; C to 1 Al (×3)"}, "top": {"eV_against_the_top_on_the_structures_mesh": 0.0, "parting_Al1–C9_Å": 3.55, "bonded": "Al to 1 Al; C to 2 Al; C to 1 Al (×2)"}, "after": {"eV_against_the_top_on_the_structures_mesh": -0.88, "parting_Al1–C9_Å": 4.4, "bonded": "Al to 2 Al; C to 1 Al (×3)"}}, "at_the_top": {"bonds_to_the_slab_Å": {"Al1–Al(s)": [2.58], "C9–Al(s)": [2.26, 2.27], "C16–Al(s)": [2.04], "C21–Al(s)": [2.03]}, "own_bonds_Å": {"Al1–C2": 1.99, "C2–C5": 1.53, "C9–C12": 1.53, "Al1–C19": 2.01, "C16–C19": 1.53, "C19–C21": 1.54}, "bader_charge_e": "not given, as its basins were doubtful", "work_function_eV": {"clean": 4.22, "with_it": 3.98}, "largest_move_of_a_slab_atom_Å": 0.15, "wavenumbers_cm-1": "124i 26 69 81 91 108 114 138 152 161 184 205 225 233 257 305 312 363 381 435 466 537 557 576 599 658 831 845 885 919 926 938 981 986 993 1009 1035 1117 1148 1156 1160 1175 1208 1225 1336 1355 1360 1366 1384 1392 1413 1427 1436 1448 2703 2766 2777 2813 2876 2892 2892 2905 2909 2925 2929 2947 2956 2964 2970", "structure_Å": "Al1 0.00 0.00 2.49; C2 0.61 1.05 4.06; H3 -0.24 1.03 4.78; H4 1.42 0.49 4.56; C5 1.04 2.50 3.81; H6 1.90 2.56 3.13; H7 1.32 3.03 4.74; H8 0.23 3.09 3.34; C9 3.14 -1.53 1.84; H10 2.14 -1.78 2.24; H11 3.61 -2.54 2.00; C12 3.85 -0.52 2.75; H13 3.86 -0.85 3.80; H14 4.90 -0.36 2.44; H15 3.36 0.47 2.71; C16 0.04 -3.11 2.16; H17 0.99 -3.33 2.68; H18 -0.59 -4.01 2.34; C19 -0.66 -1.88 2.75; H20 -0.72 -1.99 3.86; C21 -2.07 -1.72 2.17; H22 -2.68 -2.64 2.37; H23 -2.64 -0.89 2.64; Al(s) -0.44 0.87 0.11; Al(s) 2.02 -0.76 0.02; Al(s) 4.20 -2.23 -0.03; Al(s) 0.30 -3.14 0.14; Al(s) -2.12 -1.51 0.15"}}, "notes": ["No barrier was sought between the gas and its adsorbed state."], "run_times": ["a search for a fragment's poses with the learned potential PET-MAD (107 atoms): 1,380 s on 16 vCPUs (AMD EPYC).", "a search for a step's saddles with the learned potential PET-MAD (107 atoms): 2,631 s on 16 vCPUs (AMD EPYC).", "rev-vdW-DF2 search for a saddle and its ends in our DFT code, with the learned potential PET-MAD choosing the steps, 2 runs (107 atoms): 1,000 to 1,194 s each on 16 vCPUs (AMD EPYC, Intel Xeon).", "rev-vdW-DF2 relaxation of a slab in our DFT code (84 atoms): 53 s on 16 vCPUs (Intel Xeon).", "rev-vdW-DF2 single point on a slab in our DFT code, with a search for lower electronic states, 3 runs (84 to 107 atoms): 37 to 766 s each on 16 vCPUs (AMD EPYC, Intel Xeon).", "r²SCAN+rVV10 single point on a slab in our DFT code, with a search for lower electronic states, 2 runs (84 to 107 atoms): 130 to 178 s each on 16 vCPUs (AMD EPYC).", "optB88-vdW single point on a slab in our DFT code, with a search for lower electronic states, 2 runs (84 to 107 atoms): 70 to 73 s each on 16 vCPUs (AMD EPYC, Intel Xeon).", "RPBE single point on a slab in our DFT code, with a search for lower electronic states, 2 runs (84 to 107 atoms): 44 to 91 s each on 16 vCPUs (AMD EPYC, Intel Xeon).", "searches for saddles and their ends with a learned potential, and not DFT (107 atoms): 35 s on one shared H100.", "rev-vdW-DF2 force constants of an adsorbate by finite differences in our DFT code, 4 runs (107 atoms): 786 to 1,797 s each on 16 vCPUs (Intel Xeon)."]}